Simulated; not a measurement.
{"formula": "Mg3PtAl3Si2", "space_group": "P-62m", "property": "orbital make-up of the electronic states", "method": {"name": "r²SCAN, with Löwdin's projections of the states", "program": "our DFT code", "known_error": "In our tests on 61 crystals, our DFT code and VASP agreed within 0.05 eV on a centre and 1 point on a share nine times in ten, but another choice of orbitals often changes a share by 10 to 60% of itself, and typically moves a centre by 0.1 eV, or by 0.3 for an early metal's d and 0.7 for a metal's p."}, "notes": ["Our DFT code projects the states on free atoms' orbitals, made orthogonal by Löwdin's method, and our own script averages over energy, so counts and shares are approximate.", "A shell's centre is the mean energy of the middle 80% of its filled states, over all its element's atoms, and its marks are the means around their 10% and 90% points. Its count includes its share of the bonds, so a formally empty shell has one too.", "Energies are from the Fermi level, and states are counted down to −12 eV, or −17 for Al 3p and Si 3p. A shell may have gaps between its marks, so its centre is a mean and needn't be a level. Weight in a distant band can pull a mark far out, and the centre too.", "Densities of states are of both spins, and are converged to about 5%, except beside narrow peaks and in dips. Those at the Fermi level are averaged over about 0.1 eV, so beside a steep edge they take in its tail.", "The rest of the states lies in shells that aren't named, such as most elements' outer s, or in no orbital, as between the atoms. Most metals' empty p shells aren't projected on, so their neighbours' counts and shares take in part of that weight.", "These states are calculated without spin–orbit coupling, which would split Pt 5d."], "structure": {"cell": {"a": 6.689, "c": 3.978}, "sites": [["Mg", "3f", 0.405, 0, 0], ["Pt", "1a", 0, 0, 0], ["Al", "3g", 0.7525, 0, 0.5], ["Si", "2d", "1/3", "2/3", 0.5]], "relaxed_in": "r²SCAN", "starting_structure": "a calculated one from the Alexandria database"}, "values": {"filled_shells": {"Pt 5d": {"electrons_per_atom": 9.1, "centre_eV": -4.29, "lower_mark_eV": -5.6, "upper_mark_eV": -2.7}, "Al 3p": {"electrons_per_atom": 2.5, "centre_eV": -4.09, "lower_mark_eV": -8.7, "upper_mark_eV": -0.8}, "Si 3p": {"electrons_per_atom": 3.7, "centre_eV": -2.93, "lower_mark_eV": -6.3, "upper_mark_eV": -0.6}}, "states_at_the_fermi_level_per_eV_per_atom": 0.19, "mean_states_per_eV_per_atom_in_ranges_from_the_fermi_level": {"−1.5 to 0 eV": 0.33, "−0.3 to 0 eV": 0.28, "0 to 0.3 eV": 0.15, "0 to 1.5 eV": 0.2}, "shares_at_the_fermi_level_percent": {"Si 3p": 43, "Al 3p": 33, "Pt 5d": 3, "the rest": 22}, "states_at_the_fermi_level_per_eV_per_atom_of_its_element": {"Pt 5d": 0.044, "Al 3p": 0.19, "Si 3p": 0.36}}, "ground_state": {"method": "r²SCAN", "program": "our DFT code", "energy_above_hull_meV_per_atom": 0, "magnetic_order": "none"}, "notes_on_the_results": {"notes": ["Within 1.5 eV of the Fermi level the density of states, per eV and atom and averaged over about 0.1 eV, is highest (0.43) at the upper end of that range. Within 1.5 eV of the Fermi level it is lowest (0.11) at +0.45 eV."]}, "run_times": {"this_property": ["Our DFT code, r²SCAN single point with density of states (9 atoms, 324 k-points, 2,448-point k-mesh for the density of states): 20 s on 16 vCPUs (AMD EPYC)."]}}